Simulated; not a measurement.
{"formula": "Rb8ThMo6O24", "space_group": "C2/c", "property": "electric field gradients and quadrupole couplings", "method": {"name": "r²SCAN", "program": "dft", "known_error": "In our tests on 74 crystals, 83 quadrupole couplings of various elements lay typically 10% from the measured ones, and within 25% four times in five, though small ones can be far off."}, "notes": ["The gradients are for atoms at rest. Vzz is the tensor's principal value of largest size. A coupling is the size of eQVzz/h, for the isotope's tabulated quadrupole moment Q (Stone, IAEA, INDC(NDS)-0833, 2021). A site's number counts its element's sites in the structure's order.", "Spin–orbit coupling is left out, which can move the gradients at and beside Th. In our tests it moved some heavy elements' by next to nothing, and Bi's in Bi₂Se₃ by over half.", "We haven't compared a gradient at Th with measurement, so the known error doesn't cover it.", "The remaining notes are on the crystal's structure and ground state.", "In a wide-gap oxide of Ti, V, Nb, Ta, Mo or W, the gap in r²SCAN is typically 0 to 15% below the measured edge of absorption, by our tests."], "caution": "Some of these results are doubtful; see the notes after them.", "structure": {"cell": {"a": 10.732, "b": 18.042, "c": 15.07, "beta": 103.33}, "sites": [["Rb", "4e", 0, 0.0849, 0.25], ["Rb", "4e", 0, 0.4092, 0.25], ["Rb", "8f", 0.0773, 0.2472, 0.046], ["Rb", "8f", 0.1015, 0.4214, 0.5456], ["Rb", "8f", 0.1095, 0.0761, 0.5501], ["Th", "4e", 0, 0.7303, 0.25], ["Mo", "8f", 0.192, 0.4076, 0.8547], ["Mo", "8f", 0.2031, 0.0848, 0.8428], ["Mo", "8f", 0.2079, 0.249, 0.3499], ["O", "8f", 0.1203, 0.1739, 0.8299], ["O", "8f", 0.1186, 0.2443, 0.6363], ["O", "8f", 0.1237, 0.0217, 0.899], ["O", "8f", 0.1246, 0.3271, 0.8958], ["O", "8f", 0.1247, 0.4873, 0.8902], ["O", "8f", 0.1358, 0.3852, 0.7359], ["O", "8f", 0.1371, 0.2504, 0.2335], ["O", "8f", 0.1387, 0.4052, 0.094], ["O", "8f", 0.1414, 0.0928, 0.105], ["O", "8f", 0.1527, 0.3254, 0.4019], ["O", "8f", 0.1624, 0.1679, 0.3988], ["O", "8f", 0.2076, 0.0465, 0.7369]], "relaxed_in": "r²SCAN", "starting_structure": "a measured one from the Crystallography Open Database"}, "values": {"sites": {"Rb1": {"Vzz_1e21_V_per_m2": -5.07, "asymmetry": 0.03, "Vzz_axis": "at 46° to its shortest bond (to O)", "isotope": "87Rb", "quadrupole_coupling_size_MHz": 16.4, "highest_NQR_line_MHz": 8.18}, "Rb2": {"Vzz_1e21_V_per_m2": -5.25, "asymmetry": 0.21, "Vzz_axis": "at 40° to its shortest bond (to O)", "isotope": "87Rb", "quadrupole_coupling_size_MHz": 16.9, "highest_NQR_line_MHz": 8.53}, "Rb3": {"Vzz_1e21_V_per_m2": -6.1, "asymmetry": 0.55, "Vzz_axis": "at 24° to its shortest bond (to O)", "isotope": "87Rb", "quadrupole_coupling_size_MHz": 19.7, "highest_NQR_line_MHz": 10.3}, "Rb4": {"Vzz_1e21_V_per_m2": 4.02, "asymmetry": 0.93, "Vzz_axis": "at 83° to its shortest bond (to O)", "isotope": "87Rb", "quadrupole_coupling_size_MHz": 13.0, "highest_NQR_line_MHz": 7.37}, "Rb5": {"Vzz_1e21_V_per_m2": 4.17, "asymmetry": 0.96, "Vzz_axis": "at 81° to its shortest bond (to O)", "isotope": "87Rb", "quadrupole_coupling_size_MHz": 13.4, "highest_NQR_line_MHz": 7.69}, "Th": {"Vzz_1e21_V_per_m2": 34.8, "asymmetry": 0.71, "isotope": "229Th", "quadrupole_coupling_size_MHz": 2615, "highest_NQR_line_MHz": 725}, "Mo1": {"Vzz_1e21_V_per_m2": 12.9, "asymmetry": 0.17, "isotope": "95Mo", "quadrupole_coupling_size_MHz": 6.88, "highest_NQR_line_MHz": 2.05}, "Mo2": {"Vzz_1e21_V_per_m2": -2.56, "asymmetry": 0.51, "isotope": "95Mo", "quadrupole_coupling_size_MHz": 1.36, "highest_NQR_line_MHz": 0.39}, "Mo3": {"Vzz_1e21_V_per_m2": -2.6, "asymmetry": 0.13, "isotope": "95Mo", "quadrupole_coupling_size_MHz": 1.38, "highest_NQR_line_MHz": 0.414}, "O1": {"Vzz_1e21_V_per_m2": 2.91, "asymmetry": 0.08, "isotope": "17O", "quadrupole_coupling_size_MHz": 1.8, "highest_NQR_line_MHz": 0.539}, "O2": {"Vzz_1e21_V_per_m2": 2.54, "asymmetry": 0.25, "isotope": "17O", "quadrupole_coupling_size_MHz": 1.57, "highest_NQR_line_MHz": 0.466}, "O3": {"Vzz_1e21_V_per_m2": -1.47, "asymmetry": 0.76, "isotope": "17O", "quadrupole_coupling_size_MHz": 0.909, "highest_NQR_line_MHz": 0.25}, "O4": {"Vzz_1e21_V_per_m2": 2.18, "asymmetry": 0.64, "isotope": "17O", "quadrupole_coupling_size_MHz": 1.35, "highest_NQR_line_MHz": 0.379}, "O5": {"Vzz_1e21_V_per_m2": -1.75, "asymmetry": 0.56, "isotope": "17O", "quadrupole_coupling_size_MHz": 1.08, "highest_NQR_line_MHz": 0.308}, "O6": {"Vzz_1e21_V_per_m2": 2.72, "asymmetry": 0.85, "isotope": "17O", "quadrupole_coupling_size_MHz": 1.68, "highest_NQR_line_MHz": 0.456}, "O7": {"Vzz_1e21_V_per_m2": -1.15, "asymmetry": 0.91, "isotope": "17O", "quadrupole_coupling_size_MHz": 0.714, "highest_NQR_line_MHz": 0.192}, "O8": {"Vzz_1e21_V_per_m2": -1.48, "asymmetry": 0.8, "isotope": "17O", "quadrupole_coupling_size_MHz": 0.916, "highest_NQR_line_MHz": 0.25}, "O9": {"Vzz_1e21_V_per_m2": -2.1, "asymmetry": 0.38, "isotope": "17O", "quadrupole_coupling_size_MHz": 1.3, "highest_NQR_line_MHz": 0.38}, "O10": {"Vzz_1e21_V_per_m2": -1.59, "asymmetry": 0.75, "isotope": "17O", "quadrupole_coupling_size_MHz": 0.986, "highest_NQR_line_MHz": 0.272}, "O11": {"Vzz_1e21_V_per_m2": -1.63, "asymmetry": 0.63, "isotope": "17O", "quadrupole_coupling_size_MHz": 1.01, "highest_NQR_line_MHz": 0.284}, "O12": {"Vzz_1e21_V_per_m2": -1.4, "asymmetry": 0.4, "isotope": "17O", "quadrupole_coupling_size_MHz": 0.864, "highest_NQR_line_MHz": 0.252}}}, "ground_state": {"method": "r²SCAN", "program": "dft", "energy_above_hull_meV_per_atom": 0, "magnetic_order": "none"}, "notes_on_the_results": {"notes": ["Where the asymmetry is near 1, Vzz's sign and axis say little."]}, "run_times": {"this_property": ["r²SCAN single point with electric field gradients (78 atoms, 30 k-points): 64 s on 16 vCPUs (AMD EPYC)."]}}